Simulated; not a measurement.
{"formula": "Ba3Tm2O5F2", "space_group": "I4/mmm", "property": "relaxed structure and formation energy", "method": {"name": "r²SCAN", "program": "our DFT code", "known_error": "On compounds of trivalent lanthanides with 4f in the core in our tests, it missed measured volumes by 1.5% and five formation enthalpies by 0.1 eV per atom on average. Its competing phases and elements may have used any of our builds. Put on one zero, their energies agreed within 0.13 meV per atom in nine of ten, but about one magnetic run in fifty ended in another state."}, "notes": ["A learned potential took the relaxation's first steps, and DFT finished it. No distortion of lower symmetry was looked for, except any that an order of spins or orbitals brings, so the crystal may be unstable against one.", "The hull is built from a list of measured and predicted phases of these elements, in the same method. Most of those were relaxed by a learned potential and then loosely by DFT, which in a few left the potential's cell as it was.", "A label such as Ba1 counts that element's sites, in the structure's order.", "Our list of phases has no other structure of this formula, so none was compared.", "Tm is calculated as trivalent, with its 4f electrons held in the core, so their moment and levels are left out. Its PAW file is pslibrary's, regenerated with an added f projector that was set by agreement with VASP.", "Holding 4f in the core leaves false steps in formation energy from one lanthanide to the next. In our tests against measurement, and relative to La₂O₃, the sesquioxides in plain r²SCAN are bound too weakly by 0.4 eV for each Pr, 0.25 for Nd and 0.1 for Sm, and too strongly by up to 0.1 for Tb to Er and 0.2 for Tm. Gd's and Lu's, with 4f in the valence, are 0.15 and 0.2 too weak on that scale. The steps are smaller in alloys. The energy above the hull mostly cancels these steps. A frozen 4f shell overstates the lanthanides' contraction. In our r²SCAN tests against measured cells, insulators' volumes were typically 2% too large with Pr or Nd and 1 to 2% too small with Dy to Tm, against 0.5% too large with Y, La or Lu. Tm's empty 4f level may really lie below the conduction band, and narrow the gap.", "The gap in r²SCAN is usually too narrow, unless a real 4f level lies inside it."], "structure": {"cell": {"a": 4.334, "c": 22.315}, "sites": [["Ba", "2a", 0, 0, 0], ["Ba", "4e", 0, 0, 0.1763], ["Tm", "4e", 0, 0, 0.4055], ["O", "2b", 0, 0, 0.5], ["O", "8g", 0, 0.5, 0.106], ["F", "4e", 0, 0, 0.2968]], "relaxed_in": "r²SCAN", "before_relaxation": {"source": "a calculated one from the Alexandria database", "space_group": "I4/mmm", "cell": {"a": 4.378, "c": 22.606}, "sites": [["Ba", "2a", 0, 0, 0], ["Ba", "4e", 0, 0, 0.176], ["Tm", "4e", 0, 0, 0.4059], ["O", "2b", 0, 0, 0.5], ["O", "8g", 0, 0.5, 0.1055], ["F", "4e", 0, 0, 0.2963]]}}, "values": {"formation_energy_eV_per_atom": -3.663, "energy_above_hull_meV_per_atom": 2, "band_gap_eV": 4.31, "gap_is_direct": true, "least_direct_gap_eV": 4.31, "density_g_per_cm3": 6.87, "volume_Å3_per_atom": 17.47, "magnetic_order_without_4f_moments": "none", "dimensions_of_bonding": 3, "is_polar": false, "nearest_neighbours_Å": {"Tm–O": 2.11, "Tm–F": 2.42, "Ba–O": 2.68}, "neighbours": {"Ba1": "12 O (4 at 3.06 and 8 at 3.21 Å) [BaO₁₂ cuboctahedron]", "Ba2": "4 O at 2.68 Å and 5 F (1 at 2.69 and 4 at 3.12 Å)", "Tm": "5 O (1 at 2.11 and 4 at 2.18 Å) and 1 F at 2.42 Å [TmO₅F octahedron, uneven bonds, angles 83 to 97°]", "O1": "2 Tm at 2.11 Å (180° apart) and 4 Ba at 3.06 Å", "O2": "2 Tm at 2.18 Å (167° apart) and 4 Ba (2 at 2.68 and 2 at 3.21 Å)", "F": "1 Tm at 2.42 Å and 5 Ba (1 at 2.69 and 4 at 3.12 Å)"}, "shortest_distances_of_other_pairs_Å": {"Ba–Tm": 3.57, "Ba–Ba": 3.93}, "lowest_mixture_of_other_formulas": [{"formula": "Ba2TmO3F", "space_group": "P4/nmm", "share_of_atoms": 0.583, "formation_energy_eV_per_atom": -3.545, "structure_is_by_analogy": true}, {"formula": "BaTm2O4", "space_group": "Pnma", "share_of_atoms": 0.292, "formation_energy_eV_per_atom": -3.683, "structure_is_from": "the Materials Project"}, {"formula": "BaF2", "space_group": "Fm-3m", "share_of_atoms": 0.125, "formation_energy_eV_per_atom": -4.183, "structure_is_from": "the Materials Project"}], "energy_above_that_mixture_meV_per_atom": 2}, "notes_on_the_results": {"notes": ["Through its 12 O, Ba1 shares faces with 6 Ba and 8 Tm, and corners with 12 Ba. Through its 4 O and 5 F, Ba2 shares faces with 5 Ba and 4 Tm, edges with 4 Ba, and corners with 8 Ba and 1 Tm. Through its 5 O and 1 F, Tm shares faces with 8 Ba, and corners with 1 Ba and 5 Tm (Tm–O–Tm 167 to 180°).", "The formation energy is relative to bcc Ba, hcp Tm (taken without spin, though weak 5d moments would lower that metal by about 25 meV per atom in r²SCAN with 4f frozen), O₂ molecules and F₂ molecules.", "No moments survive from a start with parallel spins.", "The band gap is direct, at Γ. The valence bands are as high at the zone-boundary point k = (0, 0, 1), to within 0.01 eV. Here k is in the reciprocal axes of the conventional cell."]}, "run_times": {"relaxation_and_ground_state": ["The learned potential PET-OMat, first guess at the structure, which DFT may not use (12 atoms): 11 s on 4 vCPUs (Intel Xeon).", "Our DFT code, r²SCAN single point, 2 runs (12 atoms): 16 s (243 k-points) and 22 s (49 k-points, spin-polarised) on 4 vCPUs (Intel Xeon).", "Our DFT code, r²SCAN relaxation (12 atoms, 49 k-points, 7 steps): 19 s on 4 vCPUs (Intel Xeon).", "Our DFT code, r²SCAN single point with band energies, 2 runs (12 atoms, 49 k-points): 14 s (bands at 6 k-points) and 17 s (bands at 47 k-points) on 4 vCPUs (Intel Xeon).", "Together these used 6.6 vCPU-minutes."]}}